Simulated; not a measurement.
{"film": "amorphous InGaZnO₄ (cooled at 270 K/ps)", "defect": "one H in an oxygen vacancy", "series": "Single H atoms in oxygen vacancies in amorphous InGaZnO₄ (cooled at 270 K/ps), from site to site", "method": "Plane-wave PAW DFT in our DFT code, at the one k-point (¼, ¼, ¼) and at the film's own fixed lattice. r²SCAN found the structures, with the middle of a smooth cutoff at 330 eV in the searches and then at 540 eV. HSE06, DD-PBE0 and HISS are single points at those structures, at 510 eV. DD-PBE0 has 1/ε∞ = 0.279 of exact exchange, by the film's calculated ε∞, and HISS is a double range-separated hybrid. An even number of electrons was relaxed without spin, and then tested for a lower magnetic state in r²SCAN, but in the hybrids only at saddles with a narrow gap. \"HSE06, relaxed\" is no single point, but has each structure converged again in HSE06. At each charge DFT relaxed starting structures about the site, and for a full shell that stayed there a learned potential proposed more. The lowest form at the site was taken, which needn't be the lowest in the cell. Where hops were searched, it then settled, step by step, into any lower minimum that it reaches with its electrons kept, either over less than 0.2 eV or, if that minimum is no hop away, by a way no higher than its lowest hop. Values are for the settled form unless they say otherwise. Only forms with the H on metal were searched, and a hydroxyl beside trapped electrons may lie lower. Further electrons count as the defect's if a metal within 4.2 Å of the H has a good share of them, so their trap may be a new bond beside it. Some starts at −1 moved metals or an O by 1 to 3 Å to make room for one, and how fast such a form arises is unknown. The learned potential followed up only the first round of those starts, and only where that gave a new or lower form. A formation energy has the Fermi level at the conduction edge, counts O from ½O₂ and H from ½H₂ at rest, and has Kumagai and Oba's correction for a charge's images. A level (q/q′) is the Fermi level at which those charges tie. Levels are counted from the same method's conduction edge in the perfect cell, with its atoms at rest, so a negative one is in the gap and a positive one in the band. That edge is at Γ, from a 2×2×2 mesh. Electrons that spread over more than a quarter of the atoms are the band's, and give no value. Atoms' shares and charges, lengths and harmonic wavenumbers are r²SCAN's. A free energy adds the ideal gas and three modes for each atom that comes or goes, and no other change in the film's vibrations or edges. To see whether the glass itself had relaxed, each full shell's form was undone, with any missing O put back in the best of up to 25 holes. A form one hop away wasn't, and may include such a gain. It's the end of one of the lowest few hops, and others may end lower. In, Ga and Zn count as bonded to O within 2.65, 2.35 and 2.5 Å, and to H within 2.45, 2.2 and 2.25. A bond to O is broken or made if it passes that by 0.15 Å on both sides. Coordinates are in Å from the O, the vacant site, the H or the middle of two H.", "film's_making": "The film is modelled by 8 cubic, periodic and stoichiometric cells of 168 atoms, with no surface and no hydrogen of their own. A learned potential cooled each from a melt, at 270 K/ps from 1,900 to 700 K, at no pressure. r²SCAN relaxed the cells to zero pressure, though a cube keeps a shear stress of about 1 GPa, and aged them: it put a vacancy (neutral, and +2) or a proton at each O, or a hydride beside each metal atom, relaxed, undid that and relaxed again, and kept any form that was over 0.04 eV lower with no O–O or metal–metal bond. A wider search can still find lower ones. A sputtered or ALD film isn't made so, and its structure may differ.", "known_errors": "At 34 sites r²SCAN's search was repeated with twice the effort and another seed. Of their 60 forms, 49 kept their energy within 0.05 eV. Seven came out lower, by up to 0.4 eV (about 30% of r²SCAN's gap), and four higher, by up to 0.75. Forms in five compositions were relaxed again in cells eight times as large, in r²SCAN at the lower cutoff and with no new search. Some bare vacancies then gave their electrons to the band, and fell by 0.4 to 1.5 eV (30% of r²SCAN's gap or more), so the small cell can hold forms that a film wouldn't. They were all three neutral ones whose filled level lay within 0.3 eV of the conduction edge, three of 13 from there to 0.7, and seven of nine at +1 within 0.6, but none of 13 deeper forms. With electrons kept at the defect, 39 levels moved by 0.05 eV (root mean square; 4% of that gap), and 81 formation energies by 0.06, but 20 others, in which more than five atoms move over 0.5 Å, by 0.18 (15%). At the same structures, 16 r²SCAN levels differed in VASP by 0.04 eV, and 40 formation energies by 0.07 (root mean squares; 3 and 5% of the gap). From each method's conduction edge, 29 levels lay on average 0.57 eV higher in r²SCAN than in the RPA with G₀W₀'s edge, and 0.40 higher in HSE06 (19 and 14% of G₀W₀'s gap). DD-PBE0's and HISS's differed from the RPA's by 2 and 5% of it (root mean squares), though their gaps are 17% wider. Those tests were made before starts that rearrange the film were added at −1. With about twice the starts, that form's energy then stayed within 0.05 eV at 11 of 16 sites, fell at two, by up to 0.7 eV (about half of r²SCAN's gap), and rose at three, by up to 0.5. In cells eight times as large, 20 forms with two electrons trapped beside one H were relaxed again too. Five of the nine whose filled level lay over r²SCAN's conduction edge or within 0.3 eV of it gave them to the band, but none of 11 deeper ones. With their electrons kept, their levels moved by 0.05 eV (root mean square; 3% of r²SCAN's gap). ", "lab_check": "We found no measured thermodynamic level or formation energy of this defect in an amorphous film, so those and their trends with composition are unchecked. In crystalline ZnO, r²SCAN makes H on an O site a shallow donor, as is observed. Five of hydrogen's harmonic wavenumbers in crystalline ZnO and In₂O₃ were 5.3% from measured ones in r²SCAN (root mean square, with the stretches' anharmonicity taken out), which just misses our bar of 5%. This defect's two were 8% low and 5% high. HSE06's gap of amorphous InGaZnO₄ is 21% under measured ones, and DD-PBE0's and HISS's are 8 to 9% over.", "cell": {"atoms": "In24 Ga24 Zn24 O96", "side_Å": 12.87, "film's_density_g/cm³": 5.75}, "site": "cell 4, site 79 (InGaZn2), an O that was chosen at random, apart from its cell's others", "that_O_in_the_perfect_film": {"its_metals_(and_how_many_O_each_has)": "Ga at 1.84 Å (4 O), Zn at 2.05 Å (4 O), In at 2.14 Å (6 O), Zn at 2.18 Å (4 O)", "Bader_charge_e": -1.32, "electron's_potential_energy_over_the_mean_at_O_eV": -0.22, "atoms_within_3.5_Å_xyz": "O 0.00 0.00 0.00; Ga 0.89 -1.14 1.14; Zn -1.47 -0.83 -1.17; In 0.77 1.17 -1.62; Zn -1.62 1.38 0.47; O -0.87 2.48 -0.97; O 1.45 0.02 2.46; O -1.02 0.34 -2.68; O -0.49 -2.27 1.71; O -3.03 0.15 -0.22; O 1.96 -2.39 0.23; O 1.60 -0.57 -2.75; O -1.45 1.80 2.35; O -1.68 -2.68 -0.99"}, "cell's_gap_eV": {"r²SCAN": 1.23, "HSE06": 2.37, "DD-PBE0": 3.34, "HISS": 3.25, "HSE06, relaxed": 2.43}, "calculated_static_permittivity_in_the_correction": 12.3, "charges": [{"charge": "+1", "starting_structures": "27", "hydrogen_is": "H on metal", "hydrogen": [{"nearest_O_Å": 2.844, "its_metals": "Zn at 1.69 Å (3 O), In at 1.92 Å (5 O)", "Bader_charge_e": -0.43}], "from_the_chosen_site_Å": 0.34, "film's_change": {"furthest_move": "Ga by 2.15 Å", "move_over_0.5_Å": "1 Ga, 3 Zn and 7 O", "bonds_broken": "1 In–O, 2 Ga–O and 2 Zn–O", "bonds_made": "3 Ga–O and 4 Zn–O"}, "atoms_within_3.5_Å_xyz": "H 0.00 0.00 0.00; Zn -1.39 -0.95 0.14; In 0.56 1.15 -1.43; Zn -2.03 1.81 0.67; O -1.00 2.56 -0.75; O 1.66 0.53 2.32; O -1.07 -2.04 1.78; O -0.97 0.57 -2.77; O 2.22 -2.04 0.49; O -3.04 0.25 0.12; O 1.62 -0.53 -2.55; Ga 2.83 -0.44 1.33; O -1.84 -2.61 -0.73; O 2.40 2.33 -0.61", "H's_wavenumbers_cm⁻¹": [1420, 930, 566], "formation_energy_eV": {"r²SCAN": 3.54, "HSE06": 3.64, "DD-PBE0": 4.07, "HISS": 4.3, "HSE06, relaxed": 3.65}, "of_which_the_images'_correction_in_r²SCAN_eV": 0.06, "a_lower_form_one_hop_away": {"hop": "from H on metal to a hydroxyl", "barrier_in_r²SCAN_eV": 1.5, "formation_energy_eV": {"r²SCAN": 3.08, "HSE06": 3.04, "DD-PBE0": 3.5, "HISS": 3.79, "HSE06, relaxed": 3.05}}, "to_add_for_a_free_energy_eV": {"note": "Those two gases can't be in equilibrium together. In H₂, water sets a far lower potential for O, which wasn't calculated."}}, {"charge": "0", "starting_structures": "12, of which 9 gave electrons to the conduction band", "hydrogen_is": "H on metal", "hydrogen": [{"nearest_O_Å": 2.633, "its_metals": "Zn at 1.63 Å (3 O), Zn at 2.13 Å (3 O), In at 2.16 Å (5 O)", "Bader_charge_e": -0.44}], "trapped_electrons": {"of_the_highest_filled_level": "Ga with 3 O has 20% (and gains 0.39 e), In with 5 O has 12% (and gains 0.33 e)", "closest_of_those_metals": "Ga–In at 2.93 Å, against 3.60 in the perfect film"}, "from_the_chosen_site_Å": 0.27, "film's_change": {"furthest_move": "Ga by 1.75 Å", "move_over_0.5_Å": "1 Ga, 2 Zn and 3 O", "bonds_broken": "1 In–O, 2 Ga–O and 1 Zn–O", "bonds_made": "2 Ga–O and 2 Zn–O"}, "trapped_electrons'_Kohn–Sham_level_eV": {"r²SCAN": -0.08, "HSE06": -0.65, "DD-PBE0": -1.54, "HISS": -1.24, "HSE06, relaxed": -0.71}, "formation_energy_eV": {"r²SCAN": 5.19, "HSE06": 5.0, "DD-PBE0": 5.01, "HISS": 5.17, "HSE06, relaxed": 5.0}}, {"charge": "−1", "starting_structures": "72, of which 43 gave electrons to the conduction band, 4 went to another place or bonding and 2 trapped their charge elsewhere in the film", "hydrogen_is": "H on metal", "hydrogen": [{"nearest_O_Å": 2.639, "its_metals": "Zn at 1.60 Å (3 O), Zn at 1.76 Å (3 O)", "Bader_charge_e": -0.45}], "trapped_electrons": {"of_the_highest_filled_level": "Ga with 3 O has 18% (and gains 0.61 e), In with 5 O has 15% (and gains 0.60 e)", "closest_of_those_metals": "Ga–In at 2.62 Å, against 3.60 in the perfect film"}, "from_the_chosen_site_Å": 0.74, "film's_change": {"furthest_move": "Ga by 1.76 Å", "move_over_0.5_Å": "1 Ga, 1 Zn and 4 O", "bonds_broken": "1 In–O, 2 Ga–O and 1 Zn–O", "bonds_made": "2 Ga–O and 2 Zn–O"}, "atoms_within_3.5_Å_xyz": "H 0.00 0.00 0.00; Zn -0.87 -1.25 -0.49; Zn -1.20 1.28 -0.03; In 1.33 0.82 -2.05; O -2.57 -0.05 -0.60; O -0.35 -2.42 1.09; O -0.29 2.26 -1.46; Ga 2.69 -0.40 -0.17; O -1.00 1.72 1.87; O 2.41 0.17 1.57; In 1.05 1.67 2.30; O -0.25 0.23 -3.35; O -1.14 -2.84 -1.49", "H's_wavenumbers_cm⁻¹": [1583, 1191, 594], "trapped_electrons'_Kohn–Sham_level_eV": {"r²SCAN": -0.18, "HSE06": -0.85, "DD-PBE0": -1.74, "HISS": -1.43, "HSE06, relaxed": -0.94}, "formation_energy_eV": {"r²SCAN": 5.37, "HSE06": 4.85, "DD-PBE0": 4.43, "HISS": 4.6, "HSE06, relaxed": 4.81}, "of_which_the_images'_correction_in_r²SCAN_eV": 0.15, "to_add_for_a_free_energy_eV": {"note": "Those two gases can't be in equilibrium together. In H₂, water sets a far lower potential for O, which wasn't calculated."}}], "level_(+1/−1)_from_the_conduction_edge_eV": {"r²SCAN": 0.91, "HSE06": 0.61, "DD-PBE0": 0.18, "HISS": 0.15, "HSE06, relaxed": 0.58}, "that_level_with_the_lower_forms_one_hop_away_eV": {"r²SCAN": 1.14, "HSE06": 0.91, "DD-PBE0": 0.47, "HISS": 0.41, "HSE06, relaxed": 0.88}, "stable_charge_at_the_conduction_edge,_before_any_hop": {"r²SCAN": "+1", "HSE06": "+1", "DD-PBE0": "+1", "HISS": "+1", "HSE06, relaxed": "+1"}, "those_methods_agree_on_it": true, "formation_energy_of_this_site's_vacancy_with_no_H,_before_any_settling_elsewhere,_by_charge_eV": {"+2": {"r²SCAN": 4.88, "HSE06": 5.16, "DD-PBE0": 6.02, "HISS": 6.18, "HSE06, relaxed": 5.2}, "0": {"r²SCAN": 4.15, "HSE06": 3.97, "DD-PBE0": 4.05, "HISS": 4.45, "HSE06, relaxed": 3.96}}, "energy_of_filling_it_from_H₂,_for_each_H,_with_electrons_at_the_conduction_edge_eV": {"from charge 0 to +1": {"r²SCAN": -0.61, "HSE06": -0.34, "DD-PBE0": 0.03, "HISS": -0.15, "HSE06, relaxed": -0.31}, "from charge +2 to +1": {"r²SCAN": -1.34, "HSE06": -1.52, "DD-PBE0": -1.94, "HISS": -1.88, "HSE06, relaxed": -1.55}}, "notes": ["At charge +1, the film doesn't go back once the defect is undone, but in r²SCAN stays 0.71 eV over where it began.", "At charge 0, in r²SCAN, the highest filled level lies over the conduction edge or within 0.6 eV of it, so in a larger cell the band may take its electrons.", "At charge 0, the program warns of unconfirmed_state in DD-PBE0 and relaxed HSE06.", "At charge −1, in r²SCAN, the highest filled level lies over the conduction edge or within 0.3 eV of it, so in a larger cell the band may take its electrons.", "At charge −1, the film doesn't go back once the defect is undone, but in r²SCAN stays 0.73 eV over where it began."], "note_on_the_runs": "A run of rough relaxations has up to four, with the time of all and the steps of the longest.", "run_times": ["rough r²SCAN relaxations of a search, in our DFT code, 21 runs (168 atoms): 52 to 865 s each on 8 vCPUs (AMD EPYC).", "relaxations with a learned potential, and not DFT, 2 runs (168 atoms): 4 to 10 s each on one shared H100.", "rough r²SCAN relaxations of a search, in our DFT code, 35 runs (168 atoms): 84 to 3,019 s each on 4 vCPUs (AMD EPYC, Intel Xeon).", "r²SCAN relaxation and single point, in our DFT code, 5 runs (168 atoms): 167 to 1,386 s each on 8 vCPUs (AMD EPYC, Intel Xeon).", "single points in HSE06, DD-PBE0, HISS, with the search for lower states, in our DFT code, 2 runs (168 atoms): 38 to 45 s each on one H200.", "HSE06 relaxation and single point, in our DFT code, 2 runs (168 atoms): 20 to 24 s each on one H200.", "r²SCAN force constants by finite differences, in our DFT code, 3 runs (168 atoms): 219 to 280 s each on 8 vCPUs (AMD EPYC, Intel Xeon).", "single points in HSE06, DD-PBE0, HISS, with the search for lower states, in our DFT code, 2 runs (168 atoms): 58 to 208 s each on one H100.", "HSE06 relaxation and single point, in our DFT code, 2 runs (168 atoms): 28 to 76 s each on one H100.", "the molecule O₂ in each method, in our DFT code (2 atoms): 69 s on one H200.", "the molecule H₂ in each method, in our DFT code (2 atoms): 52 s on one H200.", "r²SCAN relaxation and single point, in our DFT code (168 atoms): 19 s on one H200.", "single points in r²SCAN, HSE06, DD-PBE0, HISS, with the search for lower states, in our DFT code (168 atoms): 122 s on one H200.", "single points in HSE06, with the search for lower states, in our DFT code (168 atoms): 40 s on one H200."]}